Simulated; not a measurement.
{"formula": "CeCuOS", "space_group": "P4/nmm", "property": "effective masses", "method": {"name": "r²SCAN without spin–orbit coupling or phonons, as the bare bands' conductivity masses, averaged over each edge's carriers at 300 K", "program": "The DFT code and BoltzTraP2 26.3.1"}, "notes": ["A carrier's mass is the harmonic mean over directions.", "The distance to the next band is the least at one k-point, among the states within 0.1 eV of the edge.", "The masses are averaged over magnetic domains.", "A density-of-states mass is that of one band with both spins which would hold as many carriers.", "The moments are held in their order, which a real crystal may have lost at 300 K. Another order, even of nearly the same energy, can halve or double a heavy mass.", "Coordinates of k are in the reciprocal axes of the conventional cell.", "The remaining notes are on the crystal's structure and ground state.", "r²SCAN leaves the 4f electron of trivalent Ce at the Fermi level, which can make an insulator a metal. A partly filled 4f shell has several states in r²SCAN, and a calculation can end in one that is up to 0.1 eV per atom above the lowest. r²SCAN binds monovalent Cu in oxides too weakly against divalent Cu and the metal, by about 0.1 eV for each Cu atom in our test against measurement. So it makes Cu₂O unstable against CuO and Cu, though the real one is stable.", "Beside the open 4f shell of trivalent Ce, Eu or Yb, the gap in r²SCAN usually opens at the 4f levels, and was 4 to 8 times too narrow in our tests on five oxides.", "r²SCAN can choose the wrong magnetic order, or give one to a crystal that really has none."], "caution": "Some of these results are doubtful; see the notes after them.", "values": {"electron_mass_mₑ": 1.3, "electron_masses_by_direction_mₑ": {"in the ab plane": 0.86, "along c": 28}, "electron_density_of_states_mass_mₑ": 1.2, "effective_density_of_conduction_states_at_300_K_per_cm3": 3.1e+19, "conduction_bottom_at": "Z", "distance_to_the_next_conduction_band_of_its_spin_eV": 0.12, "distance_to_the_conduction_bottom_of_the_other_spin_eV": 0.39, "hole_mass_mₑ": 11, "hole_masses_by_direction_mₑ": {"in the ab plane": 9.8, "along c": 13}, "hole_density_of_states_mass_mₑ": 9.7, "effective_density_of_valence_states_at_300_K_per_cm3": 7.6e+20, "valence_top_at": "near k = (0.13, 0, 0.5)", "distance_to_the_next_valence_band_of_its_spin_eV": 0.03, "distance_to_the_valence_top_of_the_other_spin_eV": 1.31}, "structure": {"origin_choice": 2, "cell": {"a": 3.939, "c": 8.476}, "sites": [["Ce", "2c", 0.25, 0.25, 0.3522], ["Cu", "2a", 0.75, 0.25, 0], ["O", "2b", 0.75, 0.25, 0.5], ["S", "2c", 0.25, 0.25, 0.8381]], "relaxed_in": "r²SCAN", "starting_structure": "a calculated one from the Materials Project"}, "ground_state": {"method": "r²SCAN", "program": "dft", "energy_above_hull_meV_per_atom": 47, "magnetic_order": "ferromagnetic", "kind_of_order_is_decided_in_this_method": false}, "notes_on_the_results": {"notes": ["HSE06 puts the valence top at Z, so the holes' masses may differ from these.", "The gap of these bands, 0.18 eV, is well under HSE06's, 2.54, so their edges may be other states than the real ones, or have other shapes.", "The conduction band may be cerium's 4f, which r²SCAN misplaces.", "The remaining notes are on the crystal's structure and ground state.", "The magnetic order is undecided, since an order that lay near or below parallel spins in rougher runs has no final run on this structure.", "A distortion to a lower symmetry shifts atoms by up to 0.02 Å, which is averaged out in the structure that is given."], "on_the_method": {"known_error": "We have no test on magnets or on bands as narrow as its holes', whose masses depend strongly on the functional, and whose real carriers often hop as small polarons."}}, "run_times": {"this_property": ["r²SCAN single point with band energies, 6 runs (8 atoms, 294 k-points, spin-polarised): from 2.2 min (bands at 1 k-point) to 2.9 min (bands at 280 k-points) on 16 vCPUs (AMD EPYC), summing to 15 min.", "BoltzTraP2, band interpolation and Boltzmann transport (8 atoms, 5 bands, 615 irreducible k-points): 11 s on 4 vCPUs (AMD EPYC).", "Together these used 4.1 vCPU-hours."]}}